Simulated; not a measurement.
{"formula": "Ca2RhIr3P4", "space_group": "P-4m2", "property": "relaxed structure and formation energy", "method": {"name": "r²SCAN", "program": "our DFT code", "known_error": "On compounds other than oxides and halides in our tests, it missed measured formation enthalpies by 0.06 eV per atom and volumes by 1.6% on average. Its competing phases and elements may have used any of our builds. Put on one zero, their energies agreed within 0.13 meV per atom in nine of ten, but about one magnetic run in fifty ended in another state."}, "notes": ["A learned potential took the relaxation's first steps, and DFT finished it. No distortion of lower symmetry was looked for, except any that an order of spins or orbitals brings, so the crystal may be unstable against one.", "The values with spin–orbit coupling rest on a further run, with no atom moved. All the others leave it out.", "The hull is built from a list of measured and predicted phases of these elements, in the same method. Most of those were relaxed by a learned potential and then loosely by DFT, which in a few left the potential's cell as it was.", "In our tests the cohesive energies of 22 transition metals missed by 0.4 eV per atom on average, and a compound carries its elements' errors in proportion.", "The states at the Fermi level are averaged over about 0.1 eV.", "A label such as Ir1 counts that element's sites, in the structure's order.", "Our list of phases has no other structure of this formula, so none was compared."], "structure": {"cell": {"a": 4.117, "c": 9.52}, "sites": [["Ca", "2g", 0, 0.5, 0.2596], ["Rh", "1a", 0, 0, 0], ["Ir", "1b", 0.5, 0.5, 0], ["Ir", "2g", 0, 0.5, 0.6171], ["P", "1c", 0.5, 0.5, 0.5], ["P", "1d", 0, 0, 0.5], ["P", "2g", 0, 0.5, 0.8631]], "relaxed_in": "r²SCAN", "before_relaxation": {"source": "a calculated one from the Alexandria database", "space_group": "P-4m2", "cell": {"a": 4.143, "c": 9.587}, "sites": [["Ca", "2g", 0, 0.5, 0.2594], ["Rh", "1a", 0, 0, 0], ["Ir", "1b", 0.5, 0.5, 0], ["Ir", "2g", 0, 0.5, 0.6176], ["P", "1c", 0.5, 0.5, 0.5], ["P", "1d", 0, 0, 0.5], ["P", "2g", 0, 0.5, 0.8633]]}}, "values": {"formation_energy_eV_per_atom": -0.968, "energy_above_hull_meV_per_atom": 77, "cohesive_energy_eV_per_atom": 5.42, "band_gap_eV": 0.0, "states_at_fermi_level_per_eV_per_atom": 0.33, "unenhanced_sommerfeld_coefficient_mJ_per_K2_per_mol_of_atoms": 0.78, "density_g_per_cm3": 9.09, "volume_Å3_per_atom": 16.14, "magnetic_order": "none", "formation_energy_with_spin_orbit_eV_per_atom": -0.962, "band_gap_with_spin_orbit_eV": 0.0, "states_at_fermi_level_with_spin_orbit_per_eV_per_atom": 0.33, "dimensions_of_bonding": 3, "is_polar": false, "nearest_neighbours_Å": {"Ir–P": 2.34, "Rh–P": 2.44, "Ca–P": 3.08}, "neighbours": {"Ca": "8 P (4 at 3.08 and 4 at 3.14 Å) and 6 Ir (4 at 3.14 and 2 at 3.22 Å)", "Rh": "4 P at 2.44 Å and 4 Ir at 2.91 Å [RhP₄ tetrahedron, angles 107 to 115°]", "Ir1": "4 P at 2.44 Å and 4 Rh at 2.91 Å [IrP₄ tetrahedron, angles 107 to 115°]", "Ir2": "5 P at 2.34 Å [distorted IrP₅ square pyramid]", "P1 and P2": "4 Ir at 2.34 Å and 4 Ca at 3.08 Å", "P3": "3 Ir (1 at 2.34 and 2 at 2.44 Å), 2 Rh at 2.44 Å and 4 Ca at 3.14 Å"}, "shortest_distances_of_other_pairs_Å": {"Ca–Rh": 3.22, "Ir–Ir": 3.67}, "lowest_mixture_of_other_formulas": [{"formula": "CaIr2P2", "space_group": "P3_221", "share_of_atoms": 0.75, "formation_energy_eV_per_atom": -1.026, "structure_is_from": "the Materials Project"}, {"formula": "CaRh2P2", "space_group": "P3_221", "share_of_atoms": 0.25, "formation_energy_eV_per_atom": -1.1, "structure_is_by_analogy": true}], "energy_above_that_mixture_meV_per_atom": 77}, "repeats": [{"of": "relaxation and ground state", "report": ["VASP relaxed Ca₂RhIr₃P₄ again in r²SCAN, from our DFT code's structure but with its own starting spins, with VASP's own PAW files and energies of the elements. Our DFT code's values are in brackets.", "It has space group P-4m2, with a = 4.119 Å (4.117 Å), c = 9.503 Å (9.520 Å), and no atom shifted by more than 0.005 Å within the cell.", "Formation energy: −0.966 eV per atom (−0.968).", "Volume: 16.13 Å³ per atom (16.14).", "Gap: 0.00 eV (0.00)."], "run_times": {"this_calculation": ["The learned potential PET-OMat, finite-difference Hessian to precondition DFT's relaxation, 2 runs (10 atoms): 9 to 12 s each on 4 vCPUs (Intel Xeon)."]}}], "notes_on_the_results": {"notes": ["Through its 8 P, Ca shares faces with 4 Ca and 5 Ir, edges with 4 Ca, 2 Rh and 2 Ir, and corners with 4 Ca, 4 Rh and 8 Ir. Through its 4 P, Rh shares edges with 4 Ca and 4 Ir, and corners with 8 Ca, 4 Rh (Rh–P–Rh 115°) and 4 Ir. Through its 4 P, Ir1 shares edges with 4 Ca and 4 Rh, and corners with 8 Ca and 8 Ir (Ir–P–Ir 115 to 122°). Through its 5 P, Ir2 shares faces with 5 Ca, edges with 4 Ir, and corners with 4 Ca, 2 Rh and 6 Ir (Ir–P–Ir 122 to 123°).", "The formation energy is relative to fcc Ca, fcc Rh, fcc Ir and black P (measured enthalpies usually start from red P or else from white P, which lies higher).", "No lower state came from starting with parallel or opposed spins."]}, "run_times": {"relaxation_and_ground_state": ["The learned potential PET-MAD, first guess at the structure, which DFT may not use (10 atoms): 13 s on 4 vCPUs (AMD EPYC).", "Our DFT code, r²SCAN single point, 10 runs: from 10 s (10 atoms, 196 k-points, light settings) to 47 s (20 atoms, 98 k-points, spin-polarised, light settings) on 4 vCPUs (AMD EPYC), summing to 3.6 min.", "Our DFT code, r²SCAN single point (20 atoms, 128 k-points, spin-polarised, light settings): 22 s on 16 vCPUs (AMD EPYC).", "Our DFT code, r²SCAN relaxation (10 atoms, 256 k-points, 5 steps): 12 s on 16 vCPUs (AMD EPYC).", "Our DFT code, r²SCAN single point with band energies (10 atoms, 256 k-points, bands at 144 k-points): 16 s on 16 vCPUs (AMD EPYC).", "Our DFT code, r²SCAN single point with density of states (10 atoms, 147 k-points, 1,176-point k-mesh for the density of states): 17 s on 4 vCPUs (AMD EPYC).", "Our DFT code, r²SCAN+SOC single point with density of states (10 atoms, 147 k-points, 1,176-point k-mesh for the density of states): 28 s on 16 vCPUs (AMD EPYC).", "Together these used 37 vCPU-minutes."]}}